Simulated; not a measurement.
{"formula": "LaYIn2Se4", "space_group": "P2/m", "property": "effective masses", "method": {"name": "r²SCAN+rVV10 without spin–orbit coupling or phonons, as the bare bands' conductivity masses, averaged over each edge's carriers at 300 K", "program": "The DFT code and BoltzTraP2 26.3.1", "known_error": "In our tests against HSE06 with spin–orbit coupling, r²SCAN's mean masses were 8% off for the electrons of 12 semiconductors and 13% off for the holes of nine, which were mostly too light."}, "notes": ["A carrier's mass is the harmonic mean over directions.", "The distance to the next band is the least at one k-point, among the states within 0.1 eV of the edge.", "Spin–orbit coupling on its heavy atoms can change the masses markedly.", "Coordinates of k are in the reciprocal axes of the conventional cell."], "caution": "The crystal's structure or ground state is in some doubt; see the notes after the results.", "structure": {"cell": {"a": 7.338, "b": 4.226, "c": 8.017, "beta": 107.63}, "sites": [["La", "1a", 0, 0, 0], ["Y", "1e", 0.5, 0.5, 0], ["In", "1f", 0, 0.5, 0.5], ["In", "1g", 0.5, 0, 0.5], ["Se", "2m", 0.274, 0, 0.7883], ["Se", "2n", 0.2509, 0.5, 0.2168]], "relaxed_in": "r²SCAN+rVV10", "starting_structure": "a calculated one from the Alexandria database"}, "values": {"electron_mass_mₑ": 0.75, "electron_masses_by_direction_mₑ": {"at 2° from a": 0.43, "along b": 0.77, "at 2° from the normal to the ab plane": 2.8}, "electron_density_of_states_mass_mₑ": 0.93, "effective_density_of_conduction_states_at_300_K_per_cm3": 2.2e+19, "conduction_bottom_at": "zone-boundary point k = (0.5, 0.5, −0.5)", "distance_to_the_next_conduction_band_eV": 0.17, "hole_mass_mₑ": 0.28, "hole_masses_by_direction_mₑ": {"normal to the ab plane": 0.17, "along b": 0.41, "along a": 0.41}, "hole_density_of_states_mass_mₑ": 0.29, "effective_density_of_valence_states_at_300_K_per_cm3": 4e+18, "valence_top_at": "zone-boundary point k = (0, 0, 0.5)", "distance_to_the_next_valence_band_eV": 0.73}, "ground_state": {"method": "r²SCAN+rVV10", "program": "dft", "energy_above_hull_meV_per_atom": 87, "magnetic_order": "none"}, "notes_on_the_results": {"notes": ["The remaining notes are on the crystal's structure and ground state.", "At its size, the gap in r²SCAN+rVV10 is typically 20 to 40% too narrow, by our tests, and can be under half the real one."]}, "run_times": {"this_property": ["r²SCAN+rVV10 single point with band energies (8 atoms, 36 k-points, bands at 64 k-points): 16 s on 4 vCPUs (AMD EPYC).", "r²SCAN+rVV10 single point with band energies, 5 runs (8 atoms, 36 k-points): from 8 s (bands at 108 k-points) to 16 s (bands at 320 k-points) on 16 vCPUs, summing to 57 s.", "BoltzTraP2, band interpolation and Boltzmann transport (8 atoms, 4 bands, 676 irreducible k-points): 25 s on 4 vCPUs (Intel Xeon).", "Together these used 18 vCPU-minutes."]}}